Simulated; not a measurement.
{"material": "amorphous Ge₂₅Si₂₅Te₅₀", "nominal_atomic_percent": {"Ge": 25.0, "Si": 25.0, "Te": 50.0}, "how_its_cells_were_made": "A learned potential (a NEP) cooled 6 melts of about 100 atoms (starting temperature 1200 K) at 0.7 K/ps, under 0.3 GPa, and another, PET-MAD, annealed them. VASP, in r²SCAN+rVV10 without spin, then relaxed each glass's atoms and volume at 0 K. The melts were cooled under a load, which was chosen to bring six trial glasses near their measured densities. So fast a quench leaves more disorder than a real glass has, and the composition may really crystallise or unmix.", "cell": "Number 1 of 6. One cell's values scatter about the glass's.", "atoms_in_the_cell": {"Ge": 25, "Si": 25, "Te": 50}, "structure": {"method": "A learned potential's quench, last relaxed in r²SCAN+rVV10 by our DFT code.", "cubic_cell_side_angstrom": 14.482, "positions_angstrom": {"Ge": [[10.5, 7.63, 8.55], [1.97, 13.32, 11.43], [7.25, 0.28, 0.93], [13.55, 10.34, 10.89], [6.57, 4.97, 11.64], [4.04, 5.26, 8.94], [9.06, 3.32, 6.02], [2.51, 7.27, 11.94], [1.09, 9.34, 12.25], [9.99, 5.4, 14.01], [2.67, 9.21, 6.1], [3.0, 0.38, 1.74], [13.79, 10.72, 5.75], [6.63, 12.73, 3.87], [14.45, 1.51, 12.78], [7.34, 1.94, 4.87], [12.13, 14.01, 10.62], [9.73, 0.21, 10.84], [8.08, 7.05, 2.5], [2.08, 6.7, 9.57], [8.11, 4.09, 8.29], [8.98, 4.29, 11.98], [12.26, 6.8, 0.0], [0.88, 2.1, 4.17], [10.9, 4.31, 4.42]], "Si": [[8.02, 0.24, 3.27], [3.95, 7.31, 1.95], [14.22, 13.38, 2.67], [6.94, 13.41, 7.89], [10.83, 14.06, 0.86], [6.16, 6.59, 13.36], [5.75, 10.33, 6.42], [10.02, 10.92, 10.91], [6.96, 4.93, 2.14], [2.0, 5.62, 13.69], [8.72, 12.74, 11.74], [8.56, 0.41, 8.77], [0.25, 7.81, 8.31], [6.23, 8.45, 5.08], [1.05, 4.35, 7.06], [1.71, 7.03, 1.08], [9.83, 6.51, 4.11], [5.24, 12.45, 9.31], [9.15, 1.91, 12.4], [13.95, 7.32, 4.33], [5.2, 5.67, 0.78], [14.32, 6.34, 6.45], [0.28, 5.96, 2.62], [6.92, 9.1, 2.96], [11.68, 7.97, 4.0]], "Te": [[4.87, 9.94, 8.74], [0.67, 4.48, 9.59], [13.82, 13.26, 5.23], [4.98, 9.54, 1.39], [10.26, 4.82, 9.75], [8.83, 12.69, 14.37], [11.39, 9.7, 5.87], [0.74, 10.35, 7.98], [3.03, 11.15, 12.43], [13.93, 12.93, 12.34], [4.18, 7.0, 4.54], [11.35, 12.02, 8.99], [8.54, 10.95, 2.98], [14.04, 1.34, 2.03], [0.82, 9.48, 3.98], [14.4, 4.44, 13.03], [4.93, 8.35, 12.07], [3.54, 3.82, 6.84], [2.65, 0.91, 12.82], [12.87, 7.71, 10.05], [3.89, 11.42, 5.13], [10.25, 1.19, 7.06], [12.64, 4.85, 1.89], [6.89, 2.15, 9.55], [1.81, 12.42, 1.72], [14.14, 2.32, 6.46], [11.97, 5.48, 6.75], [3.63, 3.86, 0.07], [8.22, 7.15, 6.07], [5.64, 0.52, 6.36], [4.17, 3.87, 11.11], [5.24, 13.22, 1.44], [10.51, 0.31, 3.27], [12.56, 12.26, 1.11], [11.54, 10.12, 12.74], [11.35, 8.82, 1.66], [8.39, 7.57, 14.29], [1.95, 4.37, 3.55], [2.95, 0.65, 4.51], [5.56, 3.34, 3.51], [8.62, 9.06, 10.11], [6.18, 12.49, 11.7], [6.6, 6.18, 9.19], [9.01, 3.69, 1.38], [3.1, 13.78, 9.02], [0.46, 9.06, 0.3], [6.75, 1.7, 13.26], [11.29, 1.6, 13.85], [13.73, 1.48, 10.04], [7.98, 11.55, 6.57]]}}, "density": {"method": "The volume that VASP's r²SCAN+rVV10 gave after the learned potential's quench.", "known_error": "It was about 4% under the measured density in 32 chalcogenide glasses and films.", "g_per_cm3": 4.86}, "thermal_conductivity": {"method": "Calculated by the harmonic theory of Allen and Feldman, in r²SCAN+rVV10 without spin, by our plane-wave PAW DFT code. That relaxed the cell's atoms again at its volume, to 0.003 eV/Å, and found its force constants by perturbation theory, at 300 eV and Γ. They were interpolated to 4×4×4 wavevectors, with the long-ranged forces of the Born charges. A mode's diffusivity sums its couplings to the others by the heat flux, and we gave that sum's delta function a Gaussian's standard deviation of 0.38 meV, which is four spacings of the lower half of the modes. The modes have Bose–Einstein statistics, and the structure is frozen at every temperature. Anharmonicity, the long free paths of sound waves, any electrons' heat and a film's interfaces are left out.", "known_error": "It usually reads low, and it failed its check on changes. For about 35 chalcogenide glasses and films at room temperature, it gave a median of about 0.75 of the measured value, and 0.6 to 1.15 for eight in ten. Most bulk selenides read about 0.7, as did Ge₂Sb₂Te₅, the best-measured film, while one laboratory's films and two Te-rich glasses mostly read high. It followed the changes among bulk Ge–Ga–Se glasses, but among like tellurides it did worse than assuming none. Other temperatures are unchecked, and many such glasses soften or crystallise below 600 K.", "at_300_k_w_per_m_k": 0.167, "along_x_y_and_z_at_300_k_w_per_m_k": [0.166, 0.158, 0.178], "by_temperature_w_per_m_k": {"100 K": 0.152, "150 K": 0.161, "200 K": 0.164, "250 K": 0.166, "300 K": 0.167, "400 K": 0.168, "500 K": 0.169, "600 K": 0.169}}, "dielectric_response": {"method": "Perturbation theory in r²SCAN+rVV10 by our DFT code, on one shifted k-point, with the ions' part from the harmonic modes at Γ. One soft mode can dominate that part in a cell.", "known_error": "These weren't checked against measurements, and defect levels in a quenched cell's gap can inflate them. In 99 chalcogenide cells the electronic constant was a median 6% above that of a method in VASP, and the static one 9%. In this cell, the program warned that the k-points may be too few for this response.", "electronic_dielectric_constant": 15.7, "static_dielectric_constant": 22.4, "mean_born_charges_e": {"Ge": 1.73, "Si": 1.22, "Te": -1.48}}, "run_times": ["r²SCAN+rVV10 relaxation, perturbation theory with a field and Allen–Feldman sums in our DFT code (100 atoms): 898 s on 16 vCPUs (AMD EPYC)."]}